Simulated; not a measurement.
{"formula": "YbAg2", "space_group": "I4/mmm", "property": "Bader charges", "method": {"name": "r²SCAN, with Bader's analysis of the density", "program": "our DFT code", "known_error": "In our tests on over 100 crystals, our DFT code's and VASP's mean charges of an element differed by 0.01 e in the median, and by about 0.3 e at most, in perchlorates, where our DFT code's match a calculation with all the electrons."}, "notes": ["A Bader charge is not an oxidation state: in a salt it's usually smaller, and in an alloy it also counts how the atoms share the space.", "Our own script averages the atoms' charges, and gives any maximum of the density on a bond between two like atoms of a non-metal or metalloid to those atoms.", "Electrons between the atoms, as in an electride, count as an atom's unless the density has a maximum there.", "The values leave out spin–orbit coupling.", "The remaining notes are on the crystal's structure and ground state.", "A real form can lie above another if it is made at high pressure or temperature. DFT can also misrank two forms, as r²SCAN puts rutile above anatase, and hcp Co above bcc.", "r²SCAN binds trivalent Yb too weakly, by about 0.6 eV for each Yb atom beyond its usual error, and divalent YbCl₂ by 0.4, in our tests against measurement. It also puts Yb's filled 4f levels too high, which narrows the gap of a compound of divalent Yb or closes it."], "caution": "The crystal's structure or ground state is in some doubt; see the notes after the results.", "structure": {"cell": {"a": 3.674, "c": 9.452}, "sites": [["Yb", "2a", 0, 0, 0], ["Ag", "4e", 0, 0, 0.3247]], "relaxed_in": "r²SCAN", "starting_structure": "a calculated one from the Materials Project"}, "values": {"mean_charges_e": {"Yb": 1.36, "Ag": -0.68}, "mean_basin_volumes_Å3": {"Yb": 16.6, "Ag": 23.6}}, "ground_state": {"method": "r²SCAN", "program": "our DFT code", "energy_above_hull_meV_per_atom": 34, "magnetic_order": "antiferromagnetic", "kind_of_order_is_decided_in_this_method": false}, "notes_on_the_results": {"notes": ["The remaining notes are on the crystal's structure and ground state.", "The crystal lies 34 meV per atom above another structure of this formula, one from the Materials Project in space group Imma.", "The magnetic order is undecided, since the lowest states are too close to rank with confidence. DFT often gives a metal weak moments that the real one lacks, so this one's may not be real.", "Spin–orbit coupling takes the ground state's density of states at the Fermi level from 1.09 to 1.88 per eV per atom. So large a change may come from a sharp peak, and is then unreliable."]}, "run_times": {"this_property": ["Our DFT code, r²SCAN single point with Bader charges (6 atoms, 1,944 k-points, spin-polarised): 94 s on 16 vCPUs (AMD EPYC)."]}}